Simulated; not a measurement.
{"formula": "Ba4BiAsO", "space_group": "I4mm", "property": "electronic permittivity and Born charges", "method": {"name": "HSE06 perturbation theory, with the ions held, on the structure from r²SCAN+rVV10", "program": "dft", "known_error": "In our tests of HSE06 on 19 crystals without moments, the electronic permittivity was typically 2% from the measured one, and at worst 35% too low."}, "notes": ["The indices and the reflectance, at normal incidence, hold well below the gap and above the vibrations, and the polarisability is by Clausius and Mossotti's relation. A single permittivity is a mean over directions, and the single index and the reflectance follow from the mean electronic permittivity. The principal indices are listed lowest first, and the birefringence is their spread.", "Tensors have x along a and y in the plane of a and b, and a Born tensor is that of the atom at its site's listed position, with a row for each direction of the field. An element's sites are numbered in the structure's order.", "The structure's stability wasn't tested in HSE06.", "The remaining notes are on the crystal's structure and ground state.", "The ground state's two gaps alone don't show whether spin–orbit coupling has inverted the bands.", "Without spin–orbit coupling, the gap in r²SCAN+rVV10 of a compound of Pb, Bi or Po can be far wider than the real one, as it is in PbTe and Bi₂Te₃.", "With spin–orbit coupling a gap in r²SCAN+rVV10 is usually too narrow, unless the bands are inverted, so it needn't be nearer the real one than the gap without."], "caution": "Some of these results are doubtful; see the notes after them.", "values": {"electronic_permittivity": 7.88, "refractive_index": 2.81, "principal_refractive_indices": [2.751, 2.834, 2.834], "birefringence": 0.082, "reflectance_below_the_gap": 0.225, "electronic_polarisability_Å3_per_formula_unit": 40.8, "electronic_permittivity_tensor": [[8.03, 0, 0], [0, 8.03, 0], [0, 0, 7.57]], "born_charges_e": [{"site": "Ba1", "mean": 2.65, "tensor": [[2.53, 0, 0], [0, 2.53, 0], [0, 0, 2.88]]}, {"site": "Ba2", "mean": 2.34, "tensor": [[2.43, 0, 0], [0, 2.43, 0], [0, 0, 2.14]]}, {"site": "Ba3", "mean": 2.56, "tensor": [[2.75, 0, 0], [0, 2.55, 0], [0, 0, 2.37]]}, {"site": "Bi", "mean": -3.31, "tensor": [[-3.43, 0, 0], [0, -3.43, 0], [0, 0, -3.06]]}, {"site": "As", "mean": -3.59, "tensor": [[-3.46, 0, 0], [0, -3.46, 0], [0, 0, -3.86]]}, {"site": "O", "mean": -3.2, "tensor": [[-3.38, 0, 0], [0, -3.38, 0], [0, 0, -2.84]]}]}, "structure": {"cell": {"a": 5.169, "c": 18.385}, "sites": [["Ba", "2a", 0, 0, 0], ["Ba", "2a", 0, 0, 0.3566], ["Ba", "4b", 0, 0.5, 0.1608], ["Bi", "2a", 0, 0, 0.8048], ["As", "2a", 0, 0, 0.5341], ["O", "2a", 0, 0, 0.1395]], "relaxed_in": "r²SCAN+rVV10", "starting_structure": "a calculated one, made by putting other elements into a structure from the Materials Project or the Crystallography Open Database and relaxing it with the learned potential PET-OMat"}, "ground_state": {"method": "r²SCAN+rVV10", "program": "dft", "energy_above_hull_meV_per_atom": 0, "magnetic_order": "none"}, "notes_on_the_results": {"notes": ["Where the gap without exact exchange is narrow or closed, as it is here, HSE06's electronic permittivity can be far off.", "Spin–orbit coupling may invert the bands, and these values, which leave it out, could then be far off."]}, "run_times": {"this_property": ["HSE06 single point (7 atoms, 36 k-points): 22 s on 16 vCPUs (Intel Xeon).", "HSE06 DFPT permittivity and Born charges with their ground state (7 atoms, 36 k-points, 864-point k-mesh for the field's response in a reduced basis, 2,048-point k-mesh for the sum of the electric susceptibility, 18-point k-mesh for the exact exchange in that response): 14 min on 32 vCPUs (Intel Xeon).", "Together these used 7.4 vCPU-hours."]}}